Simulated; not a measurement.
{"material": "amorphous AlN", "defect": "S in place of N", "method": "These results are calculated by density functional theory, in the hybrid HSE06 unless a key names another functional. The film is modelled by 6 periodic cells, with no surface, which were chosen from 12 for a low energy and a wide gap. First the learned potential PET-MAD-S 1.6 quenched them from the melt at about 100 K/ps, with springs to keep hot anions from pairing. r²SCAN then aged each by keeping whichever of over 100 local disturbances lowered it, and r²SCAN+rVV10 relaxed it to zero stress. Plain r²SCAN then relaxed its atoms once more. Each site is a random N atom of a cell. The film only relaxes about the defect, and isn't melted or annealed with it, so an impurity that was there during growth may be bonded otherwise. Our plane-wave PAW DFT code relaxed each charge at fixed volume and spin, first in r²SCAN (500 eV) from distorted starts and from the neighbouring charges' structures, and then in HSE06 (450 eV) from the best of those, at the k-point (¼, ¼, ¼), with Γ too for the band edges. Spin–orbit coupling and zero-point motion are left out. Charged cells have Kumagai and Oba's correction, and vertical levels that of Gake et al., both in our own code, with the film's dielectric constants from perturbation theory in r²SCAN, at Γ in one to three of its cells.", "known_error": "In our tests, mostly on vacancies, H and main-group guests in oxides and nitrides, a site's thermodynamic level in HSE06 moved by 0.05 eV in VASP at the same structures (root mean square), by 0.2 in a cell four times as large, and by 0.2 with 60% more starts, which moved a mean of six sites by 0.1. Most hardly moved, and a few by 1 eV or more. Those starts moved HSE06's vertical levels by 0.4 eV, and formation energies in both HSE06 and r²SCAN by 0.2, apart from two sites in Si₃N₄. Where we compared them, HSE06's gaps of such cells lay from about 1.5 eV under measured ones (SiO₂ and AlN) to about 1 over (Nb₂O₅), so whether a level near an edge is in a real film's gap isn't settled.", "check_against_measurements": "We found no measured level of an identified defect in an amorphous nitride. In HSE06, eleven vertical levels in amorphous oxides were 0.9 eV from measured absorption, photoemission and detrapping energies (root mean square), which misses our bar of 0.6, though an absorption also has the attraction that these leave out. The error in a change was 1.2 eV, against 2.1 for predicting none. HSE06's thermodynamic levels in two silicate glasses failed against redox potentials in melts: under 80% of pairs were in order, and changes were worse than predicting none. A melt compensates each charge and these cells don't, and the errors follow the defect's charge, by about 1 eV for each unit.", "warnings": [], "definitions": "A level is the Fermi level at which two relaxed charges are equal in energy, whatever barrier lies between them. A vertical level keeps the atoms of its first charge, and has no attraction between electron and hole. Each method's edges are its own highest filled and lowest empty levels of the same cell with nothing added. They can be tail states, and they and the film's own traps can lie on the miscoordinated atoms that a fast quench leaves. U is the level at which a charge gains an electron less that at which it loses one. It is given only at sites where every carrier is on or beside the defect, so its mean needn't be the difference of the mean levels. A carrier counts as spread if under about half of it lies in a sphere of 15 atoms' volume. So small a cell can't hold a shallow, hydrogen-like state. A state with no unpaired electron is spin-restricted. Each method has its own state of each charge, which is the lowest that it found, except that one with a spread carrier has to be 0.7 eV lower to count, and one with a carrier trapped elsewhere 0.5 eV. Charges that weren't tried can be lower, as the film itself can trap further carriers. A bond is any contact within 0.45 Å of the covalent radii's sum that no third atom bridges at over 80°. Formation energies have the Fermi level at the method's own valence edge, and exchange atoms with orthorhombic S₈ and N₂ molecules. They leave out what the glass itself gained, where undoing the defect shows a gain.", "charges_tried": ["+2", "+1", "0", "−1"], "sites": 6, "levels": [{"charges": "+2/+1", "above_valence_edge_in_hse06_ev": {"mean": 0.19, "standard_deviation": 0.21, "sites": 6}, "below_conduction_edge_in_hse06_ev": {"mean": 3.33, "standard_deviation": 0.23, "sites": 6}, "above_valence_edge_by_site_in_hse06_ev": [0.35, 0.37, 0.27, 0.07, 0.25, -0.18], "above_valence_edge_where_all_carriers_are_on_or_beside_the_defect_in_hse06_ev": {"mean": -0.18, "sites": 1}, "above_valence_edge_in_r2scan_ev": {"mean": -0.29, "standard_deviation": 0.18, "sites": 6}, "notes_on_hse06": ["At 5 of the 6 sites a carrier lies mainly on the film's atoms beyond the defect's first neighbours at charge +2, in a trap that the film has anyway or that the defect made.", "At 1 of the 6 sites it lies below the valence edge, so charge +2 is at best metastable."]}, {"charges": "+1/0", "above_valence_edge_in_hse06_ev": {"mean": 2.94, "standard_deviation": 0.39, "sites": 6}, "below_conduction_edge_in_hse06_ev": {"mean": 0.58, "standard_deviation": 0.3, "sites": 6}, "above_valence_edge_by_site_in_hse06_ev": [3.26, 3.06, 2.37, 3.36, 2.58, 2.98], "above_valence_edge_in_r2scan_ev": {"mean": 2.28, "standard_deviation": 0.38, "sites": 6}, "notes_on_hse06": ["At all 6 sites a carrier lies mainly on the film's atoms beyond the defect's first neighbours at charge 0, in a trap that the film has anyway or that the defect made."]}, {"charges": "0/−1", "above_valence_edge_in_hse06_ev": {"mean": 2.89, "standard_deviation": 0.37, "sites": 6}, "below_conduction_edge_in_hse06_ev": {"mean": 0.63, "standard_deviation": 0.33, "sites": 6}, "above_valence_edge_by_site_in_hse06_ev": [3.41, 3.19, 2.46, 2.58, 2.98, 2.7], "above_valence_edge_in_r2scan_ev": {"mean": 2.36, "standard_deviation": 0.36, "sites": 6}, "notes_on_hse06": ["At 5 of the 6 sites a carrier lies mainly on the film's atoms beyond the defect's first neighbours at charge 0 and −1, in a trap that the film has anyway or that the defect made.", "At 1 of the 6 sites a carrier lies mainly on the film's atoms beyond the defect's first neighbours at charge 0, in a trap that the film has anyway or that the defect made."]}, {"charges": "+1/−1", "above_valence_edge_in_hse06_ev": {"mean": 2.91, "standard_deviation": 0.32, "sites": 6}, "below_conduction_edge_in_hse06_ev": {"mean": 0.6, "standard_deviation": 0.23, "sites": 6}, "above_valence_edge_by_site_in_hse06_ev": [3.34, 3.12, 2.42, 2.97, 2.78, 2.84], "above_valence_edge_where_all_carriers_are_on_or_beside_the_defect_in_hse06_ev": {"mean": 2.97, "sites": 1}, "above_valence_edge_in_r2scan_ev": {"mean": 2.32, "standard_deviation": 0.32, "sites": 6}, "notes_on_hse06": ["At 5 of the 6 sites a carrier lies mainly on the film's atoms beyond the defect's first neighbours at charge −1, in a trap that the film has anyway or that the defect made."]}], "vertical_levels": [{"from_charge": "+2", "to_charge": "+1", "above_valence_edge_in_hse06_ev": {"mean": 0.82, "sites": 1}, "below_conduction_edge_in_hse06_ev": {"mean": 2.65, "sites": 1}, "above_valence_edge_by_site_in_hse06_ev": [null, null, null, null, null, 0.82], "notes_on_hse06": ["At 5 of the 6 sites there is no value, as a carrier lay away from the defect, the orbital nearest the gap wasn't the defect's, the changed state wasn't found on it, or a calculation failed. The mean leaves such sites out."]}], "states_in_hse06": [{"charge": "+2", "sites_by_where_its_carriers_lie": {"some trapped elsewhere in the film": 5, "on or beside the defect": 1}, "sites_where_it_is_the_lowest_of_the_charges_tried_somewhere_in_the_gap": 5, "sites_by_unpaired_electrons": {"1": 6}, "sites_by_element_with_most_spin": {"N": 6}, "the_guests_spin_and_bonds_are_of": "the 1 of these sites with no carrier elsewhere", "spin_on_the_added_S_where_the_state_has_unpaired_electrons": {"mean": 0.38, "sites": 1}, "bonds_of_the_added_S": {"Al": {"mean_number": 3.0, "mean_length_angstrom": 2.31}}, "formation_energy_in_r2scan_ev": {"mean": 0.24, "standard_deviation": 0.75, "sites": 6}}, {"charge": "+1", "sites_where_it_is_the_lowest_of_the_charges_tried_somewhere_in_the_gap": 6, "sites_by_unpaired_electrons": {"0": 6}, "bonds_of_the_added_S": {"Al": {"mean_number": 3.7, "mean_length_angstrom": 2.28}}, "formation_energy_in_r2scan_ev": {"mean": -0.05, "standard_deviation": 0.76, "sites": 6}}, {"charge": "0", "sites_by_where_its_carriers_lie": {"some trapped elsewhere in the film": 6}, "sites_where_it_is_the_lowest_of_the_charges_tried_somewhere_in_the_gap": 4, "sites_by_unpaired_electrons": {"1": 6}, "sites_by_element_with_most_spin": {"Al": 6}, "spin_on_the_added_S_where_the_state_has_unpaired_electrons": {"mean": 0.01, "standard_deviation": 0.02, "sites": 6}, "bonds_of_the_added_S": {"Al": {"mean_number": 3.7, "mean_length_angstrom": 2.29}}, "formation_energy_in_r2scan_ev": {"mean": 2.23, "standard_deviation": 0.85, "sites": 6}}, {"charge": "−1", "sites_by_where_its_carriers_lie": {"some trapped elsewhere in the film": 5, "on or beside the defect": 1}, "sites_where_it_is_the_lowest_of_the_charges_tried_somewhere_in_the_gap": 6, "sites_by_unpaired_electrons": {"0": 5, "2": 1}, "sites_by_element_with_most_spin": {"Al": 1}, "the_guests_spin_and_bonds_are_of": "the 1 of these sites with no carrier elsewhere", "bonds_of_the_added_S": {"Al": {"mean_number": 4.0, "mean_length_angstrom": 2.27}}, "formation_energy_in_r2scan_ev": {"mean": 4.6, "standard_deviation": 1.03, "sites": 6}}], "film": {"cells": 6, "atoms_in_a_cell": {"Al": 54, "N": 54}, "atoms_of_all_its_cells_by_number_of_bonds_in_r2scan": {"Al": {"3": 6, "4": 301, "5": 17}, "N": {"3": 14, "4": 291, "5": 19}}, "density_in_r2scan_rvv10_g_per_cm3": 3.12, "static_dielectric_constant_in_r2scan": 9.81, "electronic_dielectric_constant_in_r2scan": 4.37, "gap_in_hse06_ev": 3.52, "gap_in_r2scan_ev": 2.77, "cells_found_to_trap_one_hole_stably_with_nothing_added_in_hse06": "6 of 6", "level_of_that_hole_above_valence_edge_in_hse06_ev": {"mean": 0.6, "standard_deviation": 0.09, "sites": 6}, "cells_found_to_trap_one_electron_stably_with_nothing_added_in_hse06": "5 of 6", "level_of_that_electron_above_valence_edge_in_hse06_ev": {"mean": 3.32, "standard_deviation": 0.23, "sites": 6}}, "run_times": ["a batch of r²SCAN relaxations in our DFT code, 93 runs (108 atoms): 9 to 545 s each on 16 vCPUs (AMD EPYC).", "a batch of r²SCAN single points in our DFT code, 6 runs (108 atoms): 7 to 10 s each on 16 vCPUs (AMD EPYC).", "a batch of HSE06 relaxations in our DFT code, 40 runs (2 to 108 atoms): 13 to 587 s each on 16 vCPUs (AMD EPYC).", "a batch of HSE06 single points in our DFT code, 7 runs (108 atoms): 16 to 64 s each on 16 vCPUs (AMD EPYC)."]}